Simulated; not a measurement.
{"formula": "Ru3Sn7", "space_group": "Im-3m", "property": "relaxed structure and ground state", "method": {"name": "r²SCAN+rVV10", "program": "dft", "spin_orbit_shift_from": {"band gap": "r²SCAN+rVV10+SOC", "formation energy": "r²SCAN+rVV10+SOC"}, "in_general": "The crystal is relaxed with density functional theory in a plane-wave PAW code, using r²SCAN+rVV10, with spin. That is r²SCAN, a meta-GGA functional, with the nonlocal rVV10 term for dispersion forces. DFT starts from a learned potential's guess (PET-MAD or PET-OMat) where that lies near the starting structure, and from the starting structure too where the guess goes far. A few collinear magnetic orders are tried wherever a moment survives, and the relaxation keeps the starting symmetry unless such an order lowers it. All this is at 0 K, for perfectly ordered crystals, without zero-point energy, spin–orbit coupling or a Hubbard U."}, "structure": {"cell": {"a": 9.361}, "sites": [["Ru", "12e", 0.345, 0, 0], ["Sn", "12d", 0.25, 0, 0.5], ["Sn", "16f", 0.1608, 0.1608, 0.1608]], "relaxed_in": "r²SCAN+rVV10", "starting_structure": "a measured one from the Crystallography Open Database", "before_relaxation": {"space_group": "Im-3m", "cell": {"a": 9.353}, "sites": [["Ru", "12e", 0.3451, 0, 0], ["Sn", "12d", 0.25, 0, 0.5], ["Sn", "16f", 0.1611, 0.1611, 0.1611]]}}, "values": {"volume_Å3_per_atom": 20.51, "density_g_per_cm3": 9.18, "formation_energy_eV_per_atom": -0.207, "cohesive_energy_eV_per_atom": 4.64, "band_gap_eV": 0.0, "formation_energy_with_spin_orbit_eV_per_atom": -0.203, "band_gap_with_spin_orbit_eV": 0.0, "magnetic_order": "none"}, "measured": ["Measured at an unlisted temperature: a = 9.353 Å (Eriksson and Lanner, Acta Crystallographica E, 2001; COD 2200583). The relaxed volume is 0.3% larger. In the measured cell, the relaxed fractional coordinates put every atom within 0.01 Å of its measured place."], "notes_on_the_results": {"notes": ["Relaxed Ru₃Sn₇: space group Im-3m, 20 atoms in the primitive cell, 20.51 Å³ per atom, 9.18 g/cm³", "Neighbours: Ru has 8 Sn (4 at 2.74 and 4 at 2.75 Å) and 1 Ru at 2.90 Å. Sn1 has 4 Ru at 2.75 Å and 4 Sn at 3.31 Å. Sn2 has 3 Ru at 2.74 Å and 4 Sn (1 at 2.89 and 3 at 3.01 Å).", "Formation energy: −0.207 eV per atom, from hcp Ru (space group P6_3/mmc) and grey Sn (space group Fd-3m).", "Magnetism: no moments. No lower state came from starting with parallel spins.", "Band gap (r²SCAN+rVV10): none, so it is a metal. The density of states at the Fermi level, averaged over about 0.1 eV, is 0.41 per eV per atom.", "In r²SCAN+rVV10 it is a metal with spin–orbit coupling and without it. The coupling lowers the density of states at the Fermi level by 0.01 per eV per atom, to 0.40.", "In r²SCAN+rVV10 the coupling raises the formation energy by 0.004 eV per atom, to −0.203."]}, "run_times": {"this_calculation": ["r²SCAN+rVV10 single point, 2 runs (20 atoms): 16 s (5×5×5 k-mesh, light settings) and 22 s (3×3×3 k-mesh, spin-polarised) on 4 vCPUs (Intel Xeon).", "r²SCAN+rVV10 single point, 3 runs (20 atoms): from 11 s (6×6×6 k-mesh) to 23 s (5×5×5 k-mesh, spin-polarised, light settings) on 16 vCPUs, summing to 53 s.", "r²SCAN+rVV10 relaxation, 2 runs (20 atoms, 4 steps): 11 s (4×4×4 k-mesh) and 23 s (5×5×5 k-mesh) on 16 vCPUs.", "r²SCAN+rVV10 single point with band energies (20 atoms, 5×5×5 k-mesh, bands at 29 k-points): 23 s on 16 vCPUs (Intel Xeon).", "r²SCAN+rVV10 single point with density of states (20 atoms, 4×4×4 k-mesh, 8×8×8 k-mesh for the density of states): 19 s on 16 vCPUs (Intel Xeon).", "r²SCAN+rVV10+SOC single point with density of states (20 atoms, 4×4×4 k-mesh, 8×8×8 k-mesh for the density of states): 51 s on 16 vCPUs (AMD EPYC).", "Together these used 51 vCPU-minutes."]}}